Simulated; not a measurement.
{"formula": "Zr2IrZn6", "space_group": "P-3m1", "property": "Bader charges", "method": {"name": "r²SCAN, with Bader's analysis of the density", "program": "our DFT code", "known_error": "In our tests on over 100 crystals, our DFT code's and VASP's mean charges of an element differed by 0.01 e in the median, and by about 0.3 e at most, in perchlorates, where our DFT code's match a calculation with all the electrons."}, "notes": ["A Bader charge is not an oxidation state: in a salt it's usually smaller, and in an alloy it also counts how the atoms share the space.", "Our own script averages the atoms' charges, and gives any maximum of the density on a bond between two like atoms of a non-metal or metalloid to those atoms.", "Electrons between the atoms, as in an electride, count as an atom's unless the density has a maximum there.", "The values leave out spin–orbit coupling."], "values": {"mean_charges_e": {"Zr": 1.52, "Ir": -1.47, "Zn": -0.26}, "mean_basin_volumes_Å3": {"Zr": 15.4, "Ir": 22.6, "Zn": 14.8}}, "structure": {"cell": {"a": 5.43, "c": 5.57}, "sites": [["Zr", "2d", "1/3", "2/3", 0.1409], ["Ir", "1a", 0, 0, 0], ["Zn", "6i", 0.1791, 0.8209, 0.6689]], "relaxed_in": "r²SCAN", "starting_structure": "a calculated one from the Alexandria database"}, "ground_state": {"method": "r²SCAN", "program": "our DFT code", "energy_above_hull_meV_per_atom": 93, "magnetic_order": "none"}, "run_times": {"this_property": ["Our DFT code, r²SCAN single point with Bader charges (9 atoms, 9×9×9 k-mesh): 42 s on 4 vCPUs (Intel Xeon)."]}}